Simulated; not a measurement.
{"formula": "C14H10N8S2", "space_group": "P-1", "property": "electric field gradients and quadrupole couplings", "method": {"name": "r²SCAN+rVV10", "program": "dft", "known_error": "In our tests on 74 crystals, 83 quadrupole couplings of various elements lay typically 10% from the measured ones, and within 25% four times in five, though small ones can be far off."}, "notes": ["The gradients are for atoms at rest. Vzz is the tensor's principal value of largest size. A coupling is the size of eQVzz/h, for the isotope's tabulated quadrupole moment Q (Stone, IAEA, INDC(NDS)-0833, 2021). A site's number counts its element's sites in the structure's order.", "Our tests had no ²H, and no ¹⁴N in a molecule. Where water or a CH₃, NH₃ or NH₄ group turns, a measured coupling is an average, and can be far smaller.", "The remaining notes are on the crystal's structure and ground state.", "In a crystal of molecules, the gap in r²SCAN+rVV10 was typically 35 to 45% narrower than by G₀W₀ in our tests."], "caution": "Some of these results are doubtful; see the notes after them.", "values": {"sites": {"C1": {"Vzz_1e21_V_per_m2": 2.79, "asymmetry": 0.28}, "C2": {"Vzz_1e21_V_per_m2": 3.3, "asymmetry": 0.1}, "C3": {"Vzz_1e21_V_per_m2": 3.27, "asymmetry": 0.04}, "C4": {"Vzz_1e21_V_per_m2": 3.12, "asymmetry": 0.07}, "C5": {"Vzz_1e21_V_per_m2": -3.12, "asymmetry": 0.81}, "C6": {"Vzz_1e21_V_per_m2": -1.36, "asymmetry": 0.46}, "C7": {"Vzz_1e21_V_per_m2": 2.89, "asymmetry": 0.3}, "C8": {"Vzz_1e21_V_per_m2": 3.26, "asymmetry": 0.01}, "C9": {"Vzz_1e21_V_per_m2": 3.02, "asymmetry": 0.11}, "C10": {"Vzz_1e21_V_per_m2": -3.17, "asymmetry": 0.76}, "C11": {"Vzz_1e21_V_per_m2": 2.81, "asymmetry": 0.28}, "C12": {"Vzz_1e21_V_per_m2": 3.08, "asymmetry": 0.1}, "C13": {"Vzz_1e21_V_per_m2": 2.75, "asymmetry": 0.29}, "C14": {"Vzz_1e21_V_per_m2": -1.34, "asymmetry": 0.48}, "H1": {"Vzz_1e21_V_per_m2": 2.84, "asymmetry": 0.07, "isotope": "2H", "quadrupole_coupling_size_MHz": 0.197, "highest_NQR_line_MHz": 0.151}, "H2": {"Vzz_1e21_V_per_m2": 2.86, "asymmetry": 0.06, "isotope": "2H", "quadrupole_coupling_size_MHz": 0.198, "highest_NQR_line_MHz": 0.151}, "H3": {"Vzz_1e21_V_per_m2": 2.86, "asymmetry": 0.05, "isotope": "2H", "quadrupole_coupling_size_MHz": 0.198, "highest_NQR_line_MHz": 0.15}, "H4": {"Vzz_1e21_V_per_m2": 2.85, "asymmetry": 0.06, "isotope": "2H", "quadrupole_coupling_size_MHz": 0.197, "highest_NQR_line_MHz": 0.151}, "H5": {"Vzz_1e21_V_per_m2": 2.89, "asymmetry": 0.07, "isotope": "2H", "quadrupole_coupling_size_MHz": 0.2, "highest_NQR_line_MHz": 0.154}, "H6": {"Vzz_1e21_V_per_m2": 2.87, "asymmetry": 0.04, "isotope": "2H", "quadrupole_coupling_size_MHz": 0.199, "highest_NQR_line_MHz": 0.151}, "H7": {"Vzz_1e21_V_per_m2": 2.88, "asymmetry": 0.05, "isotope": "2H", "quadrupole_coupling_size_MHz": 0.199, "highest_NQR_line_MHz": 0.152}, "H8": {"Vzz_1e21_V_per_m2": 2.88, "asymmetry": 0.05, "isotope": "2H", "quadrupole_coupling_size_MHz": 0.199, "highest_NQR_line_MHz": 0.151}, "H9": {"Vzz_1e21_V_per_m2": 2.87, "asymmetry": 0.08, "isotope": "2H", "quadrupole_coupling_size_MHz": 0.198, "highest_NQR_line_MHz": 0.152}, "H10": {"Vzz_1e21_V_per_m2": 2.78, "asymmetry": 0.07, "isotope": "2H", "quadrupole_coupling_size_MHz": 0.192, "highest_NQR_line_MHz": 0.147}, "N1": {"Vzz_1e21_V_per_m2": -5.74, "asymmetry": 0.55, "Vzz_axis": "at 88° to its shortest bond (to N)", "isotope": "14N", "quadrupole_coupling_size_MHz": 2.84, "highest_NQR_line_MHz": 2.52}, "N2": {"Vzz_1e21_V_per_m2": -8.88, "asymmetry": 0.8, "Vzz_axis": "at 43° to its shortest bond (to N)", "isotope": "14N", "quadrupole_coupling_size_MHz": 4.39, "highest_NQR_line_MHz": 4.17}, "N3": {"Vzz_1e21_V_per_m2": -8.97, "asymmetry": 0.42, "Vzz_axis": "along b", "isotope": "14N", "quadrupole_coupling_size_MHz": 4.43, "highest_NQR_line_MHz": 3.79}, "N4": {"Vzz_1e21_V_per_m2": -9.22, "asymmetry": 0.65, "Vzz_axis": "at 44° to its shortest bond (to N)", "isotope": "14N", "quadrupole_coupling_size_MHz": 4.56, "highest_NQR_line_MHz": 4.16}, "N5": {"Vzz_1e21_V_per_m2": -9.41, "asymmetry": 0.39, "Vzz_axis": "at 54° to its shortest bond (to N)", "isotope": "14N", "quadrupole_coupling_size_MHz": 4.65, "highest_NQR_line_MHz": 3.95}, "N6": {"Vzz_1e21_V_per_m2": -9.5, "asymmetry": 0.38, "Vzz_axis": "at 54° to its shortest bond (to N)", "isotope": "14N", "quadrupole_coupling_size_MHz": 4.7, "highest_NQR_line_MHz": 3.97}, "N7": {"Vzz_1e21_V_per_m2": -6.0, "asymmetry": 0.52, "Vzz_axis": "at 87° to its shortest bond (to C)", "isotope": "14N", "quadrupole_coupling_size_MHz": 2.97, "highest_NQR_line_MHz": 2.61}, "N8": {"Vzz_1e21_V_per_m2": -8.93, "asymmetry": 0.51, "Vzz_axis": "at 43° to its shortest bond (to C)", "isotope": "14N", "quadrupole_coupling_size_MHz": 4.42, "highest_NQR_line_MHz": 3.87}, "S1": {"Vzz_1e21_V_per_m2": -30.3, "asymmetry": 0.58, "isotope": "33S", "quadrupole_coupling_size_MHz": 50.9, "highest_NQR_line_MHz": 26.9}, "S2": {"Vzz_1e21_V_per_m2": -28.3, "asymmetry": 0.66, "isotope": "33S", "quadrupole_coupling_size_MHz": 47.5, "highest_NQR_line_MHz": 25.4}}}, "structure": {"cell": {"a": 7.149, "b": 9.24, "c": 11.613, "alpha": 81.54, "beta": 89.99, "gamma": 73.3}, "sites": [["C", "2i", 0.0009, 0.4025, 0.3761], ["C", "2i", 0.0317, 0.4443, 0.6689], ["C", "2i", 0.119, 0.6231, 0.3323], ["C", "2i", 0.1701, 0.6306, 0.0234], ["C", "2i", 0.1864, 0.319, 0.4219], ["C", "2i", 0.1909, 0.0459, 0.4169], ["C", "2i", 0.2137, 0.7685, 0.9983], ["C", "2i", 0.2403, 0.5159, 0.9556], ["C", "2i", 0.3029, 0.5381, 0.3801], ["C", "2i", 0.3263, 0.7898, 0.9033], ["C", "2i", 0.3383, 0.3844, 0.4257], ["C", "2i", 0.353, 0.5394, 0.861], ["C", "2i", 0.3945, 0.6778, 0.8331], ["C", "2i", 0.464, 0.0357, 0.1577], ["H", "2i", 0.115, 0.6517, 0.623], ["H", "2i", 0.0826, 0.6125, 0.0973], ["H", "2i", 0.0927, 0.7425, 0.2958], ["H", "2i", 0.1747, 0.3762, 0.7051], ["H", "2i", 0.162, 0.8577, 0.0513], ["H", "2i", 0.2086, 0.4075, 0.9756], ["H", "2i", 0.4094, 0.4489, 0.8094], ["H", "2i", 0.4192, 0.5917, 0.381], ["H", "2i", 0.476, 0.6994, 0.7573], ["H", "2i", 0.4808, 0.3147, 0.462], ["N", "2i", 0.2217, 0.1612, 0.4668], ["N", "2i", 0.236, 0.0654, 0.8889], ["N", "2i", 0.2464, 0.9186, 0.4932], ["N", "2i", 0.3012, 0.102, 0.5748], ["N", "2i", 0.3126, 0.9582, 0.5895], ["N", "2i", 0.3199, 0.1711, 0.8617], ["N", "2i", 0.37, 0.9317, 0.8771], ["N", "2i", 0.4935, 0.8865, 0.1675], ["S", "2i", 0.092, 0.0561, 0.2773], ["S", "2i", 0.2474, 0.1765, 0.1765]], "relaxed_in": "r²SCAN+rVV10", "starting_structure": "a measured one from the Crystallography Open Database"}, "ground_state": {"method": "r²SCAN+rVV10", "program": "dft", "energy_above_hull_meV_per_atom": 326, "magnetic_order": "none"}, "notes_on_the_results": {"notes": ["By Löwdin's projections, N4's p orbital along the axis of Vzz holds 1.47 electrons, and the two across it 1.05 each on average; N5's p orbital along the axis of Vzz holds 1.48 electrons, and the two across it 1.05 each on average; N6's p orbital along the axis of Vzz holds 1.48 electrons, and the two across it 1.05 each on average. These counts move charge from anions to cations, so they compare only between sites with like neighbours, and to about 0.03 electron. In our tests such counts followed large changes of a gradient, but not always those of about 10%.", "Where the asymmetry is near 1, Vzz's sign and axis say little."]}, "run_times": {"this_property": ["r²SCAN+rVV10 single point with electric field gradients (68 atoms, 64 k-points): 51 s on 16 vCPUs (Intel Xeon).", "r²SCAN+rVV10 single point (68 atoms, 64 k-points): 1.7 min on 16 vCPUs (Intel Xeon).", "Together these used 41 vCPU-minutes."]}}